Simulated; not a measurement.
{"formula": "TlIrF6", "space_group": "R-3", "property": "Mössbauer parameters", "of": {"nucleus": "193Ir"}, "method": {"name": "r²SCAN", "program": "dft", "known_error": "These runs use the DFT code's usual PAW data, as the ground state did."}, "notes": ["The hyperfine field rests on the calculated magnetic order, leaves out its orbital and dipolar parts, which can be as large, and isn't given as a value. It has hardly been tested at this nucleus, and may be several times off.", "Spin–orbit coupling is left out, which can move the gradients at and beside Tl and Ir. In our tests it moved some heavy elements' by next to nothing, and Bi's in Bi₂Se₃ by over half.", "The gradients are those of the magnetic state, whose order, uneven filling of the orbitals or slight distortion can give a site a gradient or an asymmetry that the structure's symmetry forbids.", "The gradient at Ir depends on how its open d shell is filled, which spin–orbit coupling, left out here, can change. In our tests on four salts of Fe with nearly degenerate d orbitals, the splittings were mostly 1.6 to 3 times too large.", "The remaining notes are on the crystal's structure and ground state.", "The magnetic orders were compared without spin–orbit coupling, which is strong on Ir, and can change which is lowest.", "r²SCAN can choose the wrong magnetic order, or give one to a crystal that really has none."], "caution": "The crystal's structure or ground state is in some doubt; see the notes after the results.", "structure": {"cell": {"a": 7.556, "c": 7.565}, "sites": [["Tl", "3a", 0, 0, 0], ["Ir", "3b", 0, 0, 0.5], ["F", "18f", 0.0557, 0.2228, 0.6497]], "relaxed_in": "r²SCAN", "starting_structure": "a guess, made by putting other elements into another crystal's structure, and relaxing or resizing it with learned potentials"}, "values": {"sites": {"Ir": {"isomer_shift_mm_per_s": -0.45, "quadrupole_splitting_mm_per_s": 6.21, "Vzz_1e21_V_per_m2": 40.2, "asymmetry": 0.09, "Vzz_axis": "at 15° to its shortest bond (to F)", "contact_hyperfine_field_T": null}}}, "ground_state": {"method": "r²SCAN", "program": "dft", "energy_above_hull_meV_per_atom": 0, "magnetic_order": "ferromagnetic", "kind_of_order_is_decided_in_this_method": false}, "notes_on_the_results": {"notes": ["The parameters are for atoms at rest. Velocities are for the γ ray of 73 keV. The splitting has the sign of eQVzz, for the ground level's tabulated quadrupole moment Q of +751 mb (Stone, IAEA, INDC(NDS)-0833, 2021).", "At Ir the calculation gives a contact hyperfine field of −81.8 T, counted as positive along the crystal's net spin moment.", "By Löwdin's projections in the DFT code, Ir's d orbitals hold 6.41 electrons, and dxy + dx²−y² − (dxz + dyz)/2 − dz² is +0.58, with z along the axis of Vzz. These counts move charge from anions to cations, so they compare only between sites with like neighbours, and to about 0.03 electron. A positive imbalance makes Vzz more positive, but uneven p orbitals, which aren't counted, often outweigh it.", "The isomer shift is against Ir metal, from the density at the nucleus by a straight line that is fitted to the measured shifts of 7 sites. So few sites make the known error itself unsure, and five of them are complex ions, which we calculated in salts of our own choice.", "The remaining notes are on the crystal's structure and ground state.", "Learned potentials relaxed some other structures of this formula and put them higher, and DFT didn't calculate them, so one may still be lower.", "The magnetic order is undecided, since the lowest states are too close to rank with confidence.", "A distortion to a lower symmetry strains the crystal by up to 2.0% and shifts atoms by up to 0.05 Å, which is averaged out in the structure that is given.", "Without a U, the gap in r²SCAN of a compound with moments on an open d shell can be several times too narrow."]}, "run_times": {"this_property": ["r²SCAN single point with electric field gradients (16 atoms, 160 k-points, spin-polarised): 88 s on 16 vCPUs (Intel Xeon).", "r²SCAN single point (16 atoms, 160 k-points, spin-polarised): 66 s on 16 vCPUs (Intel Xeon).", "Together these used 41 vCPU-minutes."]}}